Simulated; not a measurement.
{"formula": "SrMg2P2", "space_group": "P-3m1", "property": "refractive index and optical absorption", "method": {"name": "r²SCAN by independent particles, moved to HSE06's gap, without excitons, local fields, phonons or spin–orbit coupling", "program": "dft", "known_error": "In our tests on 54 crystals with direct gaps over 1.2 eV, it missed the refractive index measured below the gap by 3% on average, while Abbe numbers were about a quarter too high, and absorption near the edge was often only half the measured."}, "notes": ["The onsets share the error of HSE06's gap. In our tests on 150 semiconductors to which it gave 1 to 4 eV, HSE06 missed the measured gap by 0.3 eV on average, and was up to about 1 eV too narrow in ionic ones.", "Coordinates of k are in the reciprocal axes of the conventional cell.", "The remaining notes are on the crystal's structure and ground state.", "The gap in r²SCAN is typically 20 to 30% too narrow, by our tests."], "caution": "Some of these results are doubtful; see the notes after them.", "structure": {"cell": {"a": 4.298, "c": 7.257}, "sites": [["Sr", "1a", 0, 0, 0], ["Mg", "2d", "1/3", "2/3", 0.3713], ["P", "2d", "1/3", "2/3", 0.7344]], "relaxed_in": "r²SCAN", "starting_structure": "a calculated one, made by putting other elements into a structure from the Materials Project or the Crystallography Open Database and relaxing it with the learned potential PET-OMat"}, "values": {"refractive_index_at_long_wavelengths": 2.6, "electronic_permittivity": 6.75, "refractive_index_at_589_nm": 2.85, "refractive_index_at_589_nm_by_polarisation": {"across c": 2.83, "along c": 2.88}, "birefringence_at_long_wavelengths": 0.037, "birefringence_at_589_nm": 0.045, "abbe_number": null, "onset_of_direct_absorption_at_1_per_μm_eV": 2.99, "onset_above_band_gap_eV": 0.87, "onset_of_direct_absorption_at_10_per_μm_eV": 3.17, "direct_absorption_at_589_nm_per_μm": 0, "efficiency_of_an_ideal_solar_cell_0.5_μm_thick_by_direct_absorption_percent": 3.1}, "ground_state": {"method": "r²SCAN", "program": "dft", "energy_above_hull_meV_per_atom": 0, "magnetic_order": "none"}, "notes_on_the_results": {"notes": ["Every transition is moved up by 0.37 eV, which makes the least direct gap 2.99 eV, as in HSE06. The band gap in HSE06 is 2.11 eV, and without phonons nothing is absorbed between the two.", "The transition across r²SCAN's least direct gap, at a point near k = (0, 0.47, 0.28), is allowed: its Kane energy 2|p|²/m is 1.02 eV, as a mean over polarisations (1.5 across c and 0.00 along c).", "Some polarisation reaches 1 per μm at 2.99 eV, and at 3.11 eV all of them do, a spread of 0.12 eV. By axis, it is first reached at 2.99 eV across c and 3.11 eV along c.", "Up to 10 eV, the mean ε₂, smoothed, has peaks of 11 at 4.2 eV, 12 at 5.1 eV and 13 at 6.0 eV.", "The mean index rises by 0.2385 from 656 to 486 nm, for an Abbe number of 7.7, which doesn't count, since with phonons the crystal would absorb some of that light across its indirect gap.", "Sunlight (AM1.5G) offers 12.3 mA/cm² above the band gap of 2.11 eV, of which a film 500 nm thick on a mirror, with no reflection at its front, absorbs 1.9 by direct transitions. With only the radiative loss of a perfect absorber with that gap, a film's efficiency would be 3.1%. With so indirect a gap a real film also absorbs with a phonon's help, as silicon does, and could be far more efficient."]}, "run_times": {"this_property": ["HSE06 single point with band energies (5 atoms, 108 k-points, bands at 3 k-points): 13 s on 16 vCPUs (AMD EPYC).", "r²SCAN single point with independent-particle optics, 2 runs (5 atoms, 196 k-points): 5 s (1 k-point for the optics, 16 empty bands) and 87 s (28 empty bands) on 4 vCPUs (AMD EPYC).", "Together these used 9.6 vCPU-minutes."]}}